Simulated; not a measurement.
{"formula": "CuHg2GaS4", "space_group": "I-4", "property": "point defect", "of": {"defect": "S vacancy"}, "method": {"name": "r²SCAN supercell at one k-point, searched from several starting structures in PBEsol, corrected for its size, and set against HSE06's band edges", "program": "VASP 6.6.1, with our DFT code for the band edges and the permittivity, and pydefect 0.10.1 for the correction", "known_error": "Seven anion vacancies' levels were 0.6 eV from measured ones on average; formation energies were 0.5 eV off for Schottky and Frenkel pairs, nearly all in halides, and a like calculation of neutral oxygen vacancies was 0.8 eV off."}, "notes": ["Charges from +2 to −2 were calculated, in a supercell of 48 atoms whose images lie 10.5 Å apart. There, at one mean-value k-point, away from Γ, VASP relaxed 14 defect structures with PBEsol, and then, with r²SCAN, the best at each charge that the defect held. A relaxation stops, often at its first step in the second functional, once it is predicted to gain under 4 meV more in the first or 8 meV in the second, and that gain is counted. One that runs out of steps may have up to 50 meV left. The size correction (after Kumagai and Oba) uses a static permittivity of 16 to 21 by axis, from our DFT code's perturbation theory with r²SCAN. That functional gives this crystal a direct gap of only 0.18 eV, so the permittivity is a rough one, from a coarse k-mesh that avoids the points of high symmetry.", "The remaining notes are on the crystal's structure and ground state.", "r²SCAN puts Cu's and Ag's filled d levels too high, so such a compound's gap is typically 0.6 to 1.1 eV too narrow, and can close."], "caution": "Some of these results are doubtful; see the notes after them.", "structure": {"cell": {"a": 5.661, "c": 10.972}, "sites": [["Cu", "2a", 0, 0, 0], ["Hg", "2b", 0, 0, 0.5], ["Hg", "2c", 0, 0.5, 0.25], ["Ga", "2d", 0, 0.5, 0.75], ["S", "8g", 0.2075, 0.2506, 0.8758]], "relaxed_in": "r²SCAN", "starting_structure": "a calculated one from the Alexandria database"}, "values": {"host_band_gap_eV": 0.98, "stable_charges": [2, 0], "further_charges_may_be_stable": true, "transition_levels": [{"charges": "+2/0", "above_valence_band_eV": 0.37, "below_conduction_band_eV": 0.61}], "formation_energy_with_fermi_level_at_valence_band_top_eV": {"+2": 0.56, "0": 1.29, "-1": 2.61, "-2": 3.81}, "formation_energy_with_fermi_level_in_mid_gap_eV": 1.29, "growth_for_these_energies": {"favours_the_defect": "most", "chemical_potentials_from_elements_at_0_K_eV": {"S": -0.48}, "in_equilibrium_with": ["the phases into which the crystal would decompose, in its place", "elemental Hg", "solid CuGaS₂ from the Materials Project"]}, "opposite_growth": {"chemical_potentials_from_elements_at_0_K_eV": {"S": 0.0}, "in_equilibrium_with": ["the phases into which the crystal would decompose, in its place", "elemental S"], "adds_to_formation_energy_eV": 0.48}}, "ground_state": {"method": "r²SCAN", "program": "our DFT code", "energy_above_hull_meV_per_atom": 17, "magnetic_order": "none"}, "notes_on_the_results": {"notes": ["Aligned by the mean electrostatic potential, HSE06's valence-band top lies 0.58 eV below r²SCAN's, and its conduction-band bottom 0.21 eV above r²SCAN's, whose gap is 0.19 eV with the supercell's settings. These values leave out spin–orbit coupling, which narrows the ground state's gap by 0.04 eV. Unless it is said below, a deep level stays put while those edges move, so its depth changes by that edge's shift.", "The level (+2/0) is where those two charges cross, but the charge +1 may be stable between them, since not every starting structure settled in the search for a distortion that traps its electron. The charge of 0 may not be stable at all, since the state at a charge of +1 may lie lower. No negative state was found to be stable in the gap (though the crossing (0/−1) lies only 0.34 eV inside the conduction band).", "At a charge of +2, its nearest Cu (at first 2.29 Å away) moves about 0.6 Å outwards, its nearest Ga (at first 2.30 Å away) moves about 0.6 Å outwards, and its 2 nearest Hg (at first 2.57 Å away) move about 0.55 Å outwards. At a charge of 0, one Hg atom nearby moves 1.7 Å towards the site, and then has 1 Ga at 2.73 Å, 1 Cu at 3.15 Å, 2 S at 3.19 to 3.22 Å and 1 Hg at 3.25 Å.", "At a charge of −2 it or the atoms near it can rearrange, but the best such structure that was found misses being stable by 0.56 eV where it comes nearest: one Hg atom nearby moves 1.5 Å towards the site, and then has 1 Cu at 2.72 Å, 2 S at 2.92 to 2.99 Å and 1 Hg at 2.94 Å, while one other Hg atom moves 1.4 Å towards the site.", "These energies put the crystal 17 meV per atom above its competing phases of other formulas, which is within the functional's error, so it is taken as level with them, which narrows the chemical potentials' range or fixes them.", "Not every starting structure settled in the search for a distortion that traps an electron at a charge of +2, so a lower state at a charge of +1 may have been missed.", "These further numbers aren't settled. With a calculated band mass of 0.088 free-electron masses, a hydrogen-like model would bind the electron at a charge of +1 by roughly 0.016 eV.", "The level (+2/0) lies inside r²SCAN's own valence band, and would leave the gap if it moved with that edge to HSE06's. With so narrow a gap in r²SCAN the bands are far from parabolic, so the band mass is rough, and so is a shallow level's depth. Only the nearest neighbours are listed, so longer bonds may be left out."]}, "run_times": {"this_property": ["Our DFT code, r²SCAN single point (8 atoms, 4×4×4 k-mesh): 7 s on 4 vCPUs (AMD EPYC).", "Our DFT code, HSE06 single point, 2 runs (8 atoms, 5×5×5 k-mesh): 52 to 75 s each on 16 vCPUs (AMD EPYC).", "Our DFT code, HSE06 single point with band energies (8 atoms, 5×5×5 k-mesh, bands at 3 k-points): 89 s on 16 vCPUs (AMD EPYC).", "Our DFT code, r²SCAN single point with band energies (8 atoms, 5×5×5 k-mesh, bands at 4 k-points): 8 s on 4 vCPUs (AMD EPYC).", "Our DFT code, r²SCAN DFPT permittivity and Born charges with their ground state (8 atoms, 4×4×4 k-mesh): 1.9 min on 16 vCPUs (AMD EPYC).", "Our DFT code, r²SCAN DFPT Γ-point phonons with their ground state (8 atoms, 4×4×4 k-mesh): 7.2 min on 16 vCPUs (AMD EPYC).", "pydefect, finite-size charge corrections, 17 runs: 2 to 4 s each on 4 vCPUs, summing to 43 s.", "Its runs, timed or not, include those on the perfect crystal, and any on an element, but not those behind its hull of competing phases."]}}